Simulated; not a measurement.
{"title": "Rh dissolved in ZrN", "series": ["Guests in ZrN, between the sites", "Guests in ZrN, on the N site", "Guests in ZrN, on the Zr site", "Rh in conducting nitrides, between the sites", "Rh in conducting nitrides, on a metal's site", "Rh in conducting nitrides, on a non-metal's site"], "method": "Plane-wave PAW DFT in our DFT code, in a neutral periodic cell of the ideal crystal, of fixed size, at 0 K, with no zero-point energy or spin–orbit coupling. The learned potential PET-OMat-S 1.0 proposed starting structures, and gives none of the values. r²SCAN relaxed them with quicker settings: a 2×2×2 k-mesh, a smearing of 0.2 eV, coarser grids, larger cores for a host's late metals, and plane waves that fade out around 390 eV. r²SCAN's energies are single points at those structures, on a 6×6×6 mesh (interpolated from a coarser one) with that cutoff at 510 eV and a search for lower electronic and magnetic states, and are extrapolated from a smearing of 0.1 eV to none. PBEsol, RPBE and optB86b-vdW gave single points on the coarse mesh, with spin only where r²SCAN has moments and with those structures stretched to each one's own lattice, and take r²SCAN's correction for the mesh.", "definitions": "A solution energy is that of putting one guest atom in the crystal, and is positive where that costs energy. The guest comes from face-centred cubic Rh. A removed host atom goes to a reservoir at either of two limits. Each is where the host meets that pure element (hexagonal close-packed Zr; N₂ gas) or, if that comes first, where the other element's vacancies cost nothing. Each method has its own limits, which are named as in r²SCAN. These are outer bounds, which ignore antisites, the host's other compounds and any that the guest would form. A relaxation volume is by how much the defect would swell a free crystal, from the cell's pressure. The strain energy is roughly what that swelling would take off the solution energy, and hasn't been taken off. A route's highest saddle includes the making of any vacancy, and so is its activation energy in equilibrium, along its easiest direction. Routes and sites that aren't listed aren't compared, and may be lower.", "known_errors": "These solution energies haven't been checked against measurements. Interstitials' barriers in compounds haven't been checked against measurements. In compounds, activation energies were on average 51% off the measured ones, and 9 of 10 were too high. That misses our mark for the values. In tests, a final mesh 1.6 times as dense moved 9 solution energies by 0.03 eV on average (0.9% of their size, and 0.06 eV at most). Cells of twice the size moved 15 solution energies by 0.05 eV on average (1.4% of their size, and 0.19 eV at most). VASP in our DFT code's place moved 9 solution energies by 0.01 eV on average (0.3% of their size, and 0.03 eV at most).", "host": {"name": "ZrN", "structure": "rock salt", "space_group": "Fm-3m (225)", "r²SCAN lattice constants, Å": [4.586, 4.586, 4.586], "r²SCAN bulk modulus, GPa": 262, "supercell": "128 sites, at least 12.97 Å from their images", "formation energy, eV per atom": {"r²SCAN": -1.94, "PBEsol": -1.94, "RPBE": -1.54, "optB86b-vdW": -1.95}, "r²SCAN mean Bader charges, e": {"Zr": 1.98, "N": -1.98}, "r²SCAN chemical potentials, in eV from the pure elements'": {"Zr-rich (where N vacancies cost nothing)": {"Zr": -0.4, "N": -3.48}, "N-rich (where Zr vacancies cost nothing)": {"Zr": -2.62, "N": -1.26}}}, "sites": {"on the Zr site": {"solution energy, eV": {"against pure Zr": {"r²SCAN": 4.24, "PBEsol": 4.85, "RPBE": 4.12, "optB86b-vdW": 4.64}, "Zr-rich (where N vacancies cost nothing)": {"r²SCAN": 3.83, "PBEsol": 4.38, "RPBE": 3.67, "optB86b-vdW": 4.24}, "N-rich (where Zr vacancies cost nothing)": {"r²SCAN": 1.62, "PBEsol": 1.41, "RPBE": 1.7, "optB86b-vdW": 1.43}}, "agreement": "r²SCAN, PBEsol, RPBE and optB86b-vdW put its value against pure Zr from 4.12 to 4.85 eV, a spread of 17% of r²SCAN's value.", "in r²SCAN": {"guest's nearest atoms' distances, Å": {"N": [2.06, 2.07, 2.55, 2.57], "Zr": [2.56]}, "guest's Bader charge, e": -0.07, "guest's Bader volume, Å³": 16.1, "guest's moment, μB": 0.0, "relaxation volume, Å³": 2.8, "those distances in the perfect crystal, Å": {"N": [2.29, 2.29, 2.29, 2.29, 2.29, 2.29]}, "guest's distance from the site, Å": 0.73, "largest move of a host atom, Å": 0.22, "strain energy of the fixed cell, eV": 0.0, "atoms around the guest (x y z from it, Å)": "N -1.98 -0.58 -0.02; N 0.59 1.98 -0.01; N 0.57 -0.55 2.42; Zr -1.80 1.82 -0.01; N 0.57 -0.56 -2.44; Zr -1.72 -0.50 2.24; Zr 0.52 1.73 2.24; Zr -1.71 -0.50 -2.26; Zr 0.52 1.73 -2.26; N 0.56 -2.94 -0.01; N 2.95 -0.54 -0.01; Zr -1.71 -2.78 -0.01; Zr 2.80 1.73 -0.01; N -1.78 1.80 2.29; N -1.78 1.79 -2.31"}}, "on the N site": {"solution energy, eV": {"against pure N": {"r²SCAN": 5.8, "PBEsol": 6.01, "RPBE": 5.06, "optB86b-vdW": 5.9}, "Zr-rich (where N vacancies cost nothing)": {"r²SCAN": 2.33, "PBEsol": 2.61, "RPBE": 2.43, "optB86b-vdW": 2.39}, "N-rich (where Zr vacancies cost nothing)": {"r²SCAN": 4.54, "PBEsol": 5.59, "RPBE": 4.4, "optB86b-vdW": 5.21}}, "agreement": "r²SCAN, PBEsol, RPBE and optB86b-vdW put its value against pure N from 5.06 to 6.01 eV, a spread of 16% of r²SCAN's value.", "in r²SCAN": {"guest's nearest atoms' distances, Å": {"Zr": [2.47, 2.47, 2.47, 2.47, 2.47, 2.47]}, "guest's Bader charge, e": -1.81, "guest's Bader volume, Å³": 20.1, "guest's moment, μB": 0.0, "relaxation volume, Å³": 14.8, "those distances in the perfect crystal, Å": {"Zr": [2.29, 2.29, 2.29, 2.29, 2.29, 2.29]}, "guest's distance from the site, Å": 0.0, "largest move of a host atom, Å": 0.17, "strain energy of the fixed cell, eV": 0.12, "atoms around the guest (x y z from it, Å)": "Zr 0.00 0.00 2.47; Zr 2.47 0.00 0.00; Zr 0.00 -2.47 0.00; Zr 0.00 2.47 0.00; Zr -2.47 0.00 0.00; Zr 0.00 0.00 -2.47; N 2.32 0.00 2.32; N 0.00 2.32 2.32; N 2.32 2.32 0.00; N -2.32 0.00 -2.32; N -2.32 -2.32 0.00; N 0.00 -2.32 -2.32; N -2.32 0.00 2.32; N -2.32 2.32 0.00; N 0.00 -2.32 2.32; N 2.32 -2.32 0.00; N 0.00 2.32 -2.32; N 2.32 0.00 -2.32"}}, "added, as an interstitial": {"solution energy, eV": {"r²SCAN": 7.72, "PBEsol": 8.11, "RPBE": 7.5, "optB86b-vdW": 7.9}, "agreement": "r²SCAN, PBEsol, RPBE and optB86b-vdW put it from 7.50 to 8.11 eV, a spread of 8% of r²SCAN's value.", "in r²SCAN": {"form": "The guest is on a site of N, 0.16 Å from its centre. An atom of N lies off the sites, 1.97 Å from the guest.", "guest's nearest atoms' distances, Å": {"N": [1.97], "Zr": [2.4, 2.4, 2.4]}, "guest's Bader charge, e": -1.32, "guest's Bader volume, Å³": 18.3, "guest's moment, μB": 0.0, "relaxation volume, Å³": 24.6, "atoms around the guest (x y z from it, Å)": "N 1.14 -1.14 -1.14; Zr 0.10 -0.10 2.39; Zr 0.10 2.39 -0.10; Zr -2.40 -0.10 -0.10; Zr 0.08 -0.09 -2.58; Zr 0.08 -2.58 -0.09; Zr 2.58 -0.08 -0.08; N -2.26 2.26 -0.10; N -2.26 -0.10 2.26; N 0.11 2.26 2.26; N 2.42 -0.10 2.22; N 2.42 2.22 -0.10; N -2.22 -0.10 -2.43; N -2.22 -2.43 -0.10; N 0.09 -2.43 2.22; N 0.09 2.22 -2.43", "strain energy of the fixed cell, eV": 0.32}}}, "compared": {"Zr-rich (where N vacancies cost nothing)": {"lowest of these sites": {"r²SCAN": "N site", "PBEsol": "N site", "RPBE": "N site", "optB86b-vdW": "N site"}, "each route's highest saddle over the guest on its lowest site, or in a pair with a vacancy where that lies lower, eV": {"as an interstitial": {"r²SCAN": 5.94, "PBEsol": 5.92, "RPBE": 5.57, "optB86b-vdW": 6.01}, "by Zr vacancies": {"r²SCAN": 6.35, "PBEsol": 7.4, "RPBE": 5.61, "optB86b-vdW": 7.28}, "by N vacancies": {"r²SCAN": 3.31, "PBEsol": 3.31, "RPBE": 3.04, "optB86b-vdW": 3.33}}, "such a pair's depth under the lowest site, with its vacancy paid for and with no clusters, eV": {"on N sites": {"r²SCAN": 0.02, "PBEsol": 0.03, "RPBE": 0.02, "optB86b-vdW": 0.02}}, "lowest of these routes": {"r²SCAN": "by N vacancies", "PBEsol": "by N vacancies", "RPBE": "by N vacancies", "optB86b-vdW": "by N vacancies"}}, "N-rich (where Zr vacancies cost nothing)": {"lowest of these sites": {"r²SCAN": "Zr site", "PBEsol": "Zr site", "RPBE": "Zr site", "optB86b-vdW": "Zr site"}, "each route's highest saddle over the guest on its lowest site, eV": {"as an interstitial": {"r²SCAN": 6.63, "PBEsol": 7.09, "RPBE": 6.27, "optB86b-vdW": 6.95}, "by Zr vacancies": {"r²SCAN": 2.61, "PBEsol": 2.63, "RPBE": 2.38, "optB86b-vdW": 2.59}, "by N vacancies": {"r²SCAN": 8.44, "PBEsol": 10.43, "RPBE": 7.69, "optB86b-vdW": 9.91}}, "lowest of these routes": {"r²SCAN": "by Zr vacancies", "PBEsol": "by Zr vacancies", "RPBE": "by Zr vacancies", "optB86b-vdW": "by Zr vacancies"}}}, "run_times": ["r²SCAN relaxation of the perfect supercell, in our DFT code (128 atoms): 57 s on 16 vCPUs (AMD EPYC).", "r²SCAN single points at the full cutoff, on the fine mesh with a search for lower electronic states, and on the coarse mesh, in our DFT code (128 atoms): 1,172 s on 16 vCPUs (Intel Xeon).", "single points in PBEsol, RPBE, optB86b-vdW, in our DFT code (128 atoms): 121 s on 8 vCPUs (AMD EPYC).", "relaxations of a reference crystal or molecule in each functional, in our DFT code, 8 runs (1 to 2 atoms): 6 to 15 s each on 8 vCPUs (AMD EPYC).", "a search for single sites' forms with the learned potential PET-OMat-S 1.0, which only proposes structures, 2 runs (128 atoms): 97 to 128 s each on 4 vCPUs (AMD EPYC).", "r²SCAN relaxations of one site, in our DFT code, 2 runs (128 atoms): 239 to 256 s each on 8 vCPUs (AMD EPYC 9755, Intel Xeon 6975P-C).", "r²SCAN single points at the full cutoff, on the fine mesh with a search for lower electronic states, and on the coarse mesh, in our DFT code, 6 runs (128 to 129 atoms): 34 to 43 s each on one H100.", "single points in PBEsol, RPBE, optB86b-vdW, in our DFT code, 3 runs (128 to 129 atoms): 11 to 23 s each on one H100.", "a search for forms and paths with the learned potential PET-OMat-S 1.0, which only proposes structures (129 atoms): 749 s on 8 vCPUs (AMD EPYC).", "a stretch of the search for the lowest path, which is many r²SCAN relaxations and elastic bands, in our DFT code (129 atoms): 167 s on one H100."]}